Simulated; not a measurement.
{"formula": "LaIr2SnSb", "space_group": "P4/nmm", "property": "band gap", "method": {"name": "HSE06, without phonons or spin–orbit coupling, but for the values that name the coupling", "program": "dft", "known_error": "In our tests HSE06 closed several narrow gaps, of up to 0.3 eV, and an optical one of 0.75 eV. A zero can also be false where the real crystal has a lower symmetry."}, "structure": {"origin_choice": 2, "cell": {"a": 4.434, "c": 11.035}, "sites": [["La", "2c", 0.25, 0.25, 0.2518], ["Ir", "2a", 0.75, 0.25, 0], ["Ir", "2c", 0.25, 0.25, 0.6351], ["Sn", "2b", 0.75, 0.25, 0.5], ["Sb", "2c", 0.25, 0.25, 0.8668]], "relaxed_in": "r²SCAN", "starting_structure": "a guess, made by putting other elements into another crystal's structure, and relaxing or resizing it with learned potentials"}, "values": {"band_gap_eV": 0.0, "band_gap_with_spin_orbit_eV": 0.0}, "ground_state": {"method": "r²SCAN", "program": "dft", "energy_above_hull_meV_per_atom": 0, "band_gap_eV": 0.0, "band_gap_with_spin_orbit_eV": 0.0, "magnetic_order": "none"}, "notes_on_the_results": {"notes": ["When HSE06 is made self-consistent with spin–orbit coupling, there is still no gap."]}, "run_times": {"this_property": ["HSE06 single point with band energies (10 atoms, 72 k-points, bands at 5 k-points): 33 s on 16 vCPUs (AMD EPYC).", "r²SCAN+SOC single point with band energies (10 atoms, 128 k-points, with a search for the band edges over many further k-points): 18 s on 16 vCPUs (AMD EPYC).", "HSE06+SOC single point with band energies (10 atoms, 72 k-points, bands at 2 k-points): 2.2 min on 32 vCPUs (AMD EPYC).", "Together these used 86 vCPU-minutes."]}}